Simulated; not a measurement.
{"formula": "Rb2NaNiBr6", "space_group": "R-3m", "property": "magnetic ground state among collinear orders", "method": {"name": "r²SCAN+U+rVV10 (U = 2.4 eV on Ni)", "program": "dft", "known_error": "On oxides and halides with a U in our tests, it told rightly whether a magnet has a net moment or is an antiferromagnet in 158 of 184, missed measured ordered moments by 0.3 μB on average, and gave an order to 10 of 11 that really have none. Its competing phases and elements may have used any of our builds. Put on one zero, their energies agreed within 0.13 meV per atom in nine of ten, but about one magnetic run in fifty ended in another state."}, "notes": ["The moments are spins alone, and a site's is that within a sphere whose radius is about 0.4 of its atom's shortest bond."], "caution": "Some of these results are doubtful; see the notes after them.", "structure": {"cell": {"a": 7.357, "c": 19.123}, "sites": [["Rb", "6c", 0, 0, 0.2499], ["Na", "3a", 0, 0, 0], ["Ni", "3b", 0, 0, 0.5], ["Br", "18h", 0.1592, 0.8408, 0.577]], "relaxed_in": "r²SCAN+U+rVV10 (U = 2.4 eV on Ni)", "starting_structure": "a calculated one from the Alexandria database"}, "values": {"magnetic_order": "antiferromagnetic", "kind_of_order_is_decided_in_this_method": true, "net_moment_μB_per_formula_unit": 0.0, "site_moments_μB": {"Ni": [1.51, -1.51], "Br": [0.06, -0.06]}, "list_of_orders": [{"order": "parallel spins", "energy_meV_per_magnetic_atom": 0}, {"order": "the ground state's order (spins opposed in half of the Ni–Ni pairs at 7.50 Å)", "energy_meV_per_magnetic_atom": 10.3}, {"order": "spins opposed in 2/3 of the Ni–Ni pairs at 7.50 Å", "energy_meV_per_magnetic_atom": 13.5}, {"order": "spins opposed in 7/12 of the Ni–Ni pairs at 7.50 Å", "energy_meV_per_magnetic_atom": 21}]}, "ground_state": {"method": "r²SCAN+U+rVV10", "program": "dft", "energy_above_hull_meV_per_atom": 91}, "notes_on_the_results": {"notes": ["By their coarse meshes of k-points, the list's energies can be several meV off.", "The crystal's relaxation began in space group Fm-3m with 10 atoms in the primitive cell, and didn't keep that symmetry.", "Spins are parallel out to 7.36 Å, and opposed in all of the Ni–Ni pairs at 7.66 Å and in all at 10.62 Å. The spins form alternating (001) layers, 6.4 Å apart. In the usual cubic axes of the undistorted crystal, they are (111) layers. With its spins parallel, the net moment is 1.03 μB per formula unit, which counts the spin outside the spheres too.", "This is the lowest state found from nine collinear starts. The list's distances and energies, per Ni, are from rougher runs with fewer k-points, on the structure relaxed from parallel spins. With the two compared states relaxed and with the full k-points, this state lies 16.0 meV per Ni below parallel spins. The list leaves out the state without moments, which lies at +859.", "This order ends lower than in the list, after a relaxation that strains the crystal by up to 4.0%.", "The electrons with a U may settle in several states, and this is the lowest that a search found in this cell.", "The crystal comes out as a metal with its U, which suits insulators: a U favours moments, and an order of charges or orbitals that would open a gap can be missed."]}}